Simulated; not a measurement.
{"formula": "Co6Ge2Si", "space_group": "Amm2", "property": "magnetocrystalline anisotropy and orbital moments", "method": {"name": "r²SCAN with spin–orbit coupling, in the projected form, by second variation, summed by tetrahedra, without the spins' canting", "program": "dft", "known_error": "On 20 ferromagnetic metals in our tests, given their measured structures and orders, it had the measured easy direction for 16 and the anisotropy constant within a factor of two for 10, but another order can reverse its sign. r²SCAN has no unique form for spins that can tilt. On 60 random magnets with small cells, in the DFT code but with smearing, older PAW data and coarser k-meshes, the spin–orbit part in its multicollinear form, which we trust less, differed from the projected form's by a median of 21%, and had the other sign for 6."}, "notes": ["These values belong to the calculated collinear order, which may well not be the real one, and another order would have others.", "The remaining notes are on the crystal's structure and ground state.", "r²SCAN puts the magnetic metals Cr, Fe and Co too low in energy beside many of their compounds, so one that has been made can seem unstable, most of all where that element is among its competing phases.", "r²SCAN can give a metal moments that are too large, or that the real one lacks, and can choose the wrong order."], "caution": "The crystal's structure or ground state is in some doubt; see the notes after the results.", "structure": {"cell": {"a": 2.722, "b": 11.279, "c": 6.668}, "sites": [["Co", "2a", 0, 0, 0], ["Co", "2b", 0.5, 0, 0.3145], ["Co", "4d", 0, 0.1255, 0.5405], ["Co", "4e", 0.5, 0.1831, 0.8803], ["Ge", "4d", 0, 0.1796, 0.1881], ["Si", "2b", 0.5, 0, 0.7184]], "relaxed_in": "r²SCAN", "starting_structure": "a calculated one from the Open Quantum Materials Database"}, "values": {"anisotropy_constant_MJ_per_m3": 0.13, "anisotropy_energy_meV_per_magnetic_atom": 0.014, "easy_axis": "a", "hard_axis": "c", "direction_is_clear_of_the_k_point_error": true, "orbital_moments_μB": {"spins along a": {"Co1": 0.037, "Co3": 0.047, "Co2": 0.078, "Co4": 0.036, "Si": -0.003}, "spins along b": {"Co1": 0.051, "Co3": 0.059, "Co2": 0.088, "Co4": 0.045, "Si": -0.001}}}, "ground_state": {"method": "r²SCAN", "program": "dft", "energy_above_hull_meV_per_atom": 99, "magnetic_order": "antiferromagnetic", "kind_of_order_is_decided_in_this_method": false}, "notes_on_the_results": {"notes": ["In the calculated order, spins are parallel out to 2.72 Å, and opposed in all of the Co3–Co4 pairs at 2.77 Å and in none of the Co3–Co3 pairs at 2.83 Å. An element's sites are numbered as they come in the structure. The real crystal's pattern can be another.", "Spin–orbit coupling is added to the collinear state by second variation. In r²SCAN the spin moments within atomic spheres are Co1 ±1.20, Co3 ±1.31, Co2 ±1.80, Co4 ±1.03, Si ±0.05 μB.", "The easiest direction is a. Spins along b cost 0.0141 meV per magnetic atom more, and along c, the hardest, 0.0581. The barrier between the first two is K = 0.133 MJ/m³, to within about 0.018 from the k-points and how they are summed.", "In meV per magnetic atom, the energy along b less that along a is made of −0.0184 from spin–orbit coupling in second variation with smearing, +0.0002 from removing the smearing and +0.0324 from the dipolar fields between the atoms (without a sample's shape). Half the change in each element's spin–orbit energy is Co −0.0208, Ge +0.0055, Si −0.0004. That splits what two elements cause together equally between them, and would add up to the first part if second order were exact.", "Orbital moments are means over a site's atoms, projected on orthogonalised (Löwdin) atomic orbitals, in second variation, and positive where parallel to the atom's spin.", "The dipolar part is summed over the spin density of the run without spin–orbit coupling. It leaves out each atom's field on itself, taking an atom to be all the points that lie nearest to it. With touching spheres as the atoms, it would be +0.0319 meV per magnetic atom, in place of +0.0324.", "In its projected form, r²SCAN sees the spin density only along the direction that is being tested, so a tilt of the spins away from that direction has no exchange field. Symmetry lets the spins cant when they lie along some of these directions. The projected form leaves out the energy of that canting, which can exceed the whole anisotropy, and reverse its sign.", "The finest k-mesh has 1,728 points. The directions' energies are summed on it by tetrahedra, which have no smearing but converge more slowly with the k-mesh. The density, the spin and orbital moments and the elements' shares have a Gaussian smearing of 0.1 eV. The PAW data and the cutoff, of 561 eV, are the defaults of the DFT code.", "The anisotropy is for 0 K, and includes the dipolar energy. We haven't tested the orbital moments against measurements. The anisotropy belongs to the distorted crystal, and can be quite different in space group P-62m, with which the relaxation began.", "The remaining notes are on the crystal's structure and ground state.", "The crystal's relaxation began in space group P-62m with 9 atoms in the primitive cell, and didn't keep that symmetry.", "The magnetic order is undecided, since the lowest states are too close to rank with confidence."]}, "run_times": {"this_property": ["r²SCAN single point (18 atoms, 216 k-points, spin-polarised): 45 s on 8 vCPUs (Intel Xeon).", "NumPy and SciPy, dipolar sum over the spin density: 6 s on 8 vCPUs (Intel Xeon).", "r²SCAN single point with force-theorem magnetic anisotropy, continued from the converged state (18 atoms, 216 k-points, 1,728-point k-mesh for the non-self-consistent bands, spin-polarised): 15 min on 8 vCPUs (Intel Xeon).", "Together these used 2.1 vCPU-hours."]}}